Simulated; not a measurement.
{"formula": "Cu2CdGeSe2S2", "space_group": "C2", "property": "point defect", "of": {"defect": "Al on Ge's site"}, "method": {"name": "r²SCAN supercell at one k-point, searched from several starting structures in PBEsol, corrected for its size, and set against HSE06's band edges", "program": "VASP 6.6.1, with our DFT code for the band edges and the permittivity, and pydefect 0.10.1 for the correction", "known_error": "Twenty-four acceptors' levels were 0.26 eV from measured ones on average, and mostly too deep; formation energies were 0.5 eV off for Schottky and Frenkel pairs, nearly all in halides, and a like calculation of neutral oxygen vacancies was 0.8 eV off."}, "notes": ["Charges from +1 to −1 were calculated, in a supercell of 48 atoms whose images lie 10.4 Å apart. There, at one mean-value k-point, away from Γ, VASP relaxed eight defect structures with PBEsol, and then, with r²SCAN, the best at each charge that the defect held. A relaxation stops, often at its first step in the second functional, once it is predicted to gain under 4 meV more in the first or 8 meV in the second, and that gain is counted. One that runs out of steps may have up to 50 meV left. The size correction (after Kumagai and Oba) uses a static permittivity of 11.2 to 11.5 by axis, from our DFT code's perturbation theory with r²SCAN. That functional gives this crystal a direct gap of only 0.44 eV, so the permittivity is a rough one, from a coarse k-mesh that avoids the points of high symmetry.", "Only the nearest neighbours are listed, so longer bonds may be left out.", "The remaining notes are on the crystal's structure and ground state.", "r²SCAN puts Cu's and Ag's filled d levels too high, so such a compound's gap is typically 0.6 to 1.1 eV too narrow, and can close."], "structure": {"cell": {"a": 12.092, "b": 5.626, "c": 5.64, "beta": 117.02}, "sites": [["Cu", "4c", 0.2505, 0, 0.2798], ["Cd", "2a", 0, 0.4955, 0], ["Ge", "2b", 0, 0.015, 0.5], ["Se", "4c", 0.1381, 0.7775, 0.8663], ["S", "4c", 0.1313, 0.2344, 0.4021]], "relaxed_in": "r²SCAN", "starting_structure": "a calculated one from the Open Quantum Materials Database"}, "values": {"host_band_gap_eV": 1.2, "stable_charges": [0, -1], "transition_levels": [{"charges": "0/-1", "above_valence_band_eV": 0.05, "below_conduction_band_eV": 1.15, "kind": "shallow acceptor"}], "formation_energy_with_fermi_level_at_valence_band_top_eV": {"0": 1.14, "-1": 1.19}, "formation_energy_with_fermi_level_in_mid_gap_eV": 0.59, "growth_for_these_energies": {"favours_the_defect": "most", "chemical_potentials_from_elements_at_0_K_eV": {"Al": -2.26, "Ge": 0.0}, "in_equilibrium_with": ["the phases into which the crystal would decompose, in its place", "elemental Ge", "solid GeSe₂ from the Materials Project", "solid Cu₅Ge₂S₇ (structure by analogy)", "solid Cu₅Ge₂Se₇ (structure by analogy)", "solid CuAlS₂ from the Materials Project"]}}, "ground_state": {"method": "r²SCAN", "program": "our DFT code", "energy_above_hull_meV_per_atom": 12, "magnetic_order": "none"}, "notes_on_the_results": {"notes": ["Aligned by the mean electrostatic potential, HSE06's valence-band top lies 0.59 eV below r²SCAN's, and its conduction-band bottom 0.15 eV above r²SCAN's, whose gap is 0.46 eV with the supercell's settings. Unless it is said below, a deep level stays put while those edges move, so its depth changes by that edge's shift.", "The level (0/−1) is shallow: no deeper state of its hole was found by a search that began in PBEsol, and a hydrogen-like model with a calculated band mass of 0.5 free-electron masses binds it by roughly 0.052 eV.", "At a charge of −1, it has 2 S at 2.26 Å and 2 Se at 2.39 Å, where Ge had 2 S at 2.27 Å and 2 Se at 2.39 Å.", "These energies put the crystal 12 meV per atom above its competing phases of other formulas, which is within the functional's error, so it is taken as level with them, which narrows the chemical potentials' range or fixes them.", "With the Fermi level less than 0.01 eV below the conduction-band bottom its energy is below zero, so it would form until it had pushed the Fermi level back."]}, "run_times": {"this_property": ["Our DFT code, r²SCAN single point (8 atoms, 60 k-points): 11 s on 4 vCPUs (Intel Xeon 6975P-C).", "Our DFT code, HSE06 single point with band energies (8 atoms, 5×5×5 k-mesh, bands at 2 k-points): 2.0 min on 16 vCPUs (AMD EPYC).", "Our DFT code, r²SCAN single point with band energies (8 atoms, 5×5×5 k-mesh, bands at 4 k-points): 14 s on 4 vCPUs (AMD EPYC).", "Our DFT code, r²SCAN DFPT permittivity and Born charges with their ground state (8 atoms, 48 k-points): 1.8 min on 16 vCPUs (AMD EPYC).", "Our DFT code, r²SCAN DFPT Γ-point phonons with their ground state (8 atoms, 48 k-points): 12 min on 16 vCPUs (AMD EPYC).", "pydefect, finite-size charge corrections, 7 runs: 2 to 4 s each on 4 vCPUs (Intel Xeon), summing to 19 s.", "Its runs, timed or not, include those on the perfect crystal, and any on an element, but not those behind its hull of competing phases."]}}